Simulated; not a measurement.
{"formula": "ScMgPd4In2", "space_group": "R-3m", "property": "orbital make-up of the electronic states", "method": {"name": "r²SCAN, with Löwdin's projections of the states", "program": "our DFT code", "known_error": "In our tests on 61 crystals, our DFT code and VASP agreed within 0.05 eV on a centre and 1 point on a share nine times in ten, but another choice of orbitals often changes a share by 10 to 60% of itself, and typically moves a centre by 0.1 eV, or by 0.3 for an early metal's d and 0.7 for a metal's p."}, "notes": ["Our DFT code projects the states on free atoms' orbitals, made orthogonal by Löwdin's method, and our own script averages over energy, so counts and shares are approximate.", "A shell's centre is the mean energy of the middle 80% of its filled states, over all its element's atoms, and its marks are the means around their 10% and 90% points. Its count includes its share of the bonds, so a formally empty shell has one too.", "Energies are from the Fermi level, and states are counted down to −12 eV, or −17 for Sc 3d, In 5s and In 5p. A shell may have gaps between its marks, so its centre is a mean and needn't be a level. Weight in a distant band can pull a mark far out, and the centre too.", "Densities of states are of both spins, and are converged to about 5%, except beside narrow peaks and in dips. Those at the Fermi level are averaged over about 0.1 eV, so beside a steep edge they take in its tail.", "The rest of the states lies in shells that aren't named, such as most elements' outer s, or in no orbital, as between the atoms. Most metals' empty p shells aren't projected on, so their neighbours' counts and shares take in part of that weight.", "The d shell of Sc is wide enough to take in part of the neighbours' states, so its weight in the filled states and at the Fermi level can be too high.", "These states are calculated without spin–orbit coupling, which would split In 5p."], "values": {"filled_shells": {"Sc 3d": {"electrons_per_atom": 1.7, "centre_eV": -2.72, "lower_mark_eV": -5.5, "upper_mark_eV": -0.3}, "Pd 4d": {"electrons_per_atom": 9.4, "centre_eV": -3.33, "lower_mark_eV": -4.6, "upper_mark_eV": -2.1}, "In 5s": {"electrons_per_atom": 1.2, "centre_eV": -6.35, "lower_mark_eV": -8.0, "upper_mark_eV": -1.8}, "In 5p": {"electrons_per_atom": 2.5, "centre_eV": -3.12, "lower_mark_eV": -5.5, "upper_mark_eV": -0.4}}, "states_at_the_fermi_level_per_eV_per_atom": 0.33, "mean_states_per_eV_per_atom_in_ranges_from_the_fermi_level": {"−1.5 to 0 eV": 0.38, "−0.3 to 0 eV": 0.39, "0 to 0.3 eV": 0.37, "0 to 1.5 eV": 0.39}, "shares_at_the_fermi_level_percent": {"In 5p": 34, "Pd 4d": 27, "Sc 3d": 19, "In 5s": 4, "the rest": 16}, "states_at_the_fermi_level_per_eV_per_atom_of_its_element": {"Sc 3d": 0.49, "Pd 4d": 0.17, "In 5s": 0.055, "In 5p": 0.45}}, "structure": {"cell": {"a": 4.601, "c": 22.301}, "sites": [["Sc", "3a", 0, 0, 0], ["Mg", "3b", 0, 0, 0.5], ["Pd", "6c", 0, 0, 0.1239], ["Pd", "6c", 0, 0, 0.3754], ["In", "6c", 0, 0, 0.249]], "relaxed_in": "r²SCAN", "starting_structure": "a calculated one from the Alexandria database"}, "ground_state": {"method": "r²SCAN", "program": "our DFT code", "energy_above_hull_meV_per_atom": 3, "magnetic_order": "none"}, "notes_on_the_results": {"notes": ["Within 1.5 eV of the Fermi level the density of states, per eV and atom and averaged over about 0.1 eV, is highest (0.64) at −0.75 eV. Within 1.5 eV of the Fermi level it is lowest (0.17) at −1.10 eV."]}, "run_times": {"this_property": ["Our DFT code, r²SCAN single point with density of states (8 atoms, 9×9×9 k-mesh, 17×17×17 k-mesh for the density of states): 22 s on 16 vCPUs (AMD EPYC)."]}}